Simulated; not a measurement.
{"formula": "K2Li3F5", "space_group": "Amm2", "property": "band gap", "method": {"name": "HSE06, without phonons or spin–orbit coupling, but for the values that name the coupling", "program": "dft"}, "values": {"band_gap_eV": 8.62, "gap_type": "direct", "valence_top_at": "Γ", "conduction_bottom_at": "Γ", "least_direct_gap_eV": 8.62, "band_gap_with_spin_orbit_eV": 8.61}, "structure": {"cell": {"a": 3.517, "b": 3.928, "c": 18.874}, "sites": [["K", "2a", 0, 0, 0], ["K", "2b", 0.5, 0, 0.3598], ["Li", "2a", 0, 0, 0.1582], ["Li", "2a", 0, 0, 0.7566], ["Li", "2b", 0.5, 0, 0.604], ["F", "2a", 0, 0, 0.2542], ["F", "2a", 0, 0, 0.6523], ["F", "2a", 0, 0, 0.858], ["F", "2b", 0.5, 0, 0.112], ["F", "2b", 0.5, 0, 0.5008]], "relaxed_in": "r²SCAN", "starting_structure": "a calculated one from the Alexandria database"}, "ground_state": {"method": "r²SCAN", "program": "dft", "energy_above_hull_meV_per_atom": 58, "band_gap_eV": 7.19, "magnetic_order": "none"}, "notes_on_the_results": {"notes": ["The gap with spin–orbit coupling is HSE06's, less the 0.01 eV that the coupling takes from the gap in r²SCAN on this structure."], "on_the_method": {"known_error": "In our tests on 19 halides to which it gave over 6 eV, HSE06 was 2 eV narrower than the measured gap on average."}}, "run_times": {"this_property": ["HSE06 single point with band energies (10 atoms, 50 k-points, bands at 5 k-points): 8 s on 16 vCPUs (Intel Xeon).", "r²SCAN+SOC single point with band energies (10 atoms, 80 k-points, with a search for the band edges over many further k-points): 20 s on 16 vCPUs (Intel Xeon).", "Together these used 7.5 vCPU-minutes.", "Of these, the runs added for a study of the band edges with spin–orbit coupling (methods run: r²SCAN+SOC) used 5.3 vCPU-minutes.", "A calculation may also rest on runs that weren't added for it."]}}